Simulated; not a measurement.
{"material": "amorphous SiO₂/largely crystalline HfO₂ with an oxide layer of 75% Tb and 25% Ca", "family": "dipole layers between amorphous silica and largely crystalline hafnia", "design": {"dopant": "Tb", "codopant": "Ca", "share": 25}, "added_cations_1e14_per_cm2": {"Ca": 1.81, "Tb": 5.44}, "method": "Learned potentials made this structure. NEP89 quenched the two films, and PET-MAD relaxed them, and then, with every mass set to 25 u, melted the middle of the stack at 5000 K, held it at 3200 K for 4.5 ps, cooled it to 1400 K in 9 ps and then to 100 K, and relaxed it. r²SCAN in our DFT code at 500 eV (PAW, Γ point, dipole correction) then relaxed it for up to 12 steps, towards 0.12 eV/Å. Atoms tagged 0 stayed where the potentials put them, and those tagged 2 moved as one body. The undoped stacks' and crystalline oxides' values were calculated beforehand in our DFT code, with the same PAW files. A threshold shift is the vacuum step of a blank, which is the same stack with a layer of HfO₂, less this stack's. The learned potential is poor for open 4f shells, so it melted Y in place of Tb, and only the DFT relaxation tells the two apart. There Tb is trivalent, with its 4f electrons held in the core, so their levels are left out of the gap.", "check_against_measurements": "This method missed its check: for six elements, differences between mean shifts were 0.32 V off, where 0.25 was allowed and predicting no change gives 0.44. That supports a large change's direction, and not its size. The other quantities are unchecked. No measured shift was compared for Ca. No measured shift was compared for Tb.", "limits": "There is no silicon channel, gate metal or fixed charge, and the layer was put at the interface by hand. The potentials have no explicit long-range electrostatics. PET-MAD's energies favour large dipoles more than r²SCAN's do, so it probably exaggerates differences between layers. The slab's free faces can set its gap. The melt's height is fixed by an assumed volume for each oxide, which the added thickness mostly repeats.", "note": "This is one small glass. Its step scatters from glass to glass by 0.6 to 1.2 V, depending on the layer, so only the mean of many is a prediction. A state's shares are as our DFT code divides it among the atoms, and another division would give other shares.", "caution": "Some of these results are doubtful; see the notes after them.", "zero_of_the_shifts": "The blank only adds HfO₂ to HfO₂, which should shift nothing, yet its vacuum step lies 0.26 ± 0.05 V from that of the stack with no layer, for an unknown cause. So the zero of these shifts is unsure by about that much, and those from the blank were mostly more negative than the measured ones.", "threshold_shift_of_all_cells_V": {"mean": -0.544, "standard_error": 0.074, "cells": 127, "mean_from_the_stack_with_no_layer": -0.282}, "r2SCAN": {"vacuum_step_hafnia_less_silica_eV": -0.03, "slab_gap_eV": 2.89, "highest_filled_state_shares": {"Si": 0.0, "O": 0.94, "Hf": 0.05, "Ca": 0.0, "Tb": 0.01}, "lowest_empty_state_shares": {"Si": 0.49, "O": 0.5, "Hf": 0.0, "Ca": 0.0, "Tb": 0.01}, "threshold_shift_V": -1.443, "largest_force_left_eV_per_angstrom": 0.06, "dopants": {"Ca": {"effective_coordination_number": 4.31, "oxygen_bond_angstrom": 2.363, "share_of_its_oxygens_on_Si": 0.89, "share_of_its_oxygens_on_Hf": 0.33}, "Tb": {"effective_coordination_number": 5.72, "oxygen_bond_angstrom": 2.292, "share_of_its_oxygens_on_Si": 0.4, "share_of_its_oxygens_on_Hf": 0.77}}, "Si_O_Si_bridges": 41, "oxygens_on_one_Si": 14, "O_O_bonds": 0}, "structure_from_the_learned_potentials": {"cell_angstrom": [10.5, 10.5, 29.0], "elements": "Si Si O O O O O Si O O Si O O O Si O O O Si O O Si Si O O O O Si O O O O Si O Si O Si O Si O O O O O Si O Si Si Si O O Si Si O O O O O O Si O O O O O Si O Si Si O Si O O O O Hf O Hf Hf Hf O O O O O O Hf Hf Hf O O O Hf Hf Hf O O O O O Hf O O O O Hf Hf O O Hf O Hf O O O Hf Hf O O O Hf Hf O O Hf O Hf Hf O Hf O Hf O O O O O O O O O O O O O O Ca O O Tb O Tb Tb O O Tb O Tb Tb O Ca O O", "tags": "0001110101000000110010010001101100011110110111111000000001011011000101102221221221121121121221121121222211112222121212121211112221221111111122221111111111111111111", "positions_angstrom": [[7.484, 8.54, 6.173], [7.099, 0.85, 6.162], [1.597, 6.34, 5.831], [7.611, 2.113, 10.404], [5.809, 4.532, 13.808], [0.206, 0.561, 10.968], [4.735, 9.194, 8.84], [2.233, 10.295, 14.383], [6.748, 2.186, 5.296], [2.052, 9.13, 15.505], [2.865, 2.581, 6.298], [6.34, 3.605, 7.406], [8.898, 7.745, 6.22], [1.711, 3.65, 5.862], [1.023, 4.974, 6.473], [5.766, 0.5, 7.062], [4.559, 5.665, 11.844], [1.811, 4.787, 12.078], [5.43, 6.338, 5.937], [4.28, 2.982, 5.658], [4.845, 2.342, 9.844], [6.027, 9.98, 8.312], [9.657, 0.68, 7.992], [10.488, 3.037, 11.399], [5.428, 6.012, 7.552], [2.886, 7.628, 7.788], [1.308, 4.886, 8.075], [2.978, 5.714, 11.201], [2.06, 6.466, 9.991], [9.919, 5.189, 6.281], [6.497, 0.115, 9.679], [4.719, 9.047, 12.124], [6.574, 5.019, 8.189], [10.076, 2.051, 8.786], [5.82, 3.424, 5.865], [2.079, 2.18, 10.164], [6.318, 2.896, 9.942], [1.9, 4.043, 17.768], [3.187, 8.7, 11.816], [6.456, 7.503, 5.507], [2.148, 4.417, 15.07], [10.29, 5.319, 10.261], [7.07, 8.876, 7.722], [6.946, 6.831, 12.951], [5.507, 5.969, 13.169], [6.554, 4.466, 9.725], [0.174, 4.635, 11.679], [2.909, 4.365, 16.48], [7.924, 0.395, 10.354], [3.097, 2.569, 7.898], [2.08, 8.963, 5.702], [1.762, 10.338, 6.532], [2.645, 7.499, 6.183], [8.332, 1.097, 7.182], [2.472, 10.2, 7.976], [7.482, 9.965, 5.362], [10.321, 6.966, 8.232], [2.698, 8.982, 10.27], [4.007, 6.961, 5.494], [0.78, 5.986, 9.166], [2.222, 9.564, 12.865], [2.395, 1.121, 5.778], [8.995, 10.326, 9.238], [3.419, 4.45, 10.045], [0.201, 0.15, 6.862], [9.241, 6.435, 7.11], [7.943, 5.784, 7.802], [0.452, 1.946, 10.261], [3.154, 8.936, 8.71], [2.734, 7.165, 12.186], [3.286, 2.984, 9.459], [5.884, 4.93, 5.209], [5.552, 4.202, 21.774], [5.555, 7.702, 21.768], [8.08, 0.708, 21.968], [0.143, 7.6, 19.663], [8.077, 7.706, 21.965], [4.296, 0.702, 23.352], [5.32, 0.628, 19.694], [9.546, 4.204, 23.363], [2.826, 7.699, 21.959], [6.634, 9.479, 20.174], [6.69, 5.958, 20.068], [0.305, 0.715, 21.77], [8.668, 8.888, 14.235], [3.87, 2.991, 16.641], [4.297, 4.2, 23.357], [7.709, 2.549, 18.214], [2.626, 9.386, 18.385], [5.586, 2.454, 23.731], [9.323, 6.088, 19.61], [0.302, 4.202, 21.78], [9.546, 7.705, 23.352], [5.266, 7.441, 16.29], [7.82, 5.991, 18.238], [3.146, 2.448, 23.786], [1.439, 0.618, 18.035], [8.918, 7.759, 17.696], [0.338, 9.456, 23.714], [6.82, 2.301, 16.299], [1.714, 9.452, 22.247], [0.304, 7.701, 21.77], [2.83, 0.705, 21.961], [3.147, 9.45, 23.772], [9.32, 0.029, 17.686], [10.489, 0.562, 19.522], [5.219, 4.326, 19.782], [1.356, 6.051, 20.148], [8.396, 5.96, 23.785], [9.549, 0.706, 23.355], [5.557, 0.712, 21.772], [1.71, 2.452, 22.26], [3.988, 8.039, 17.75], [5.585, 9.453, 23.719], [3.964, 0.56, 17.964], [6.962, 5.954, 22.257], [2.668, 2.213, 18.385], [8.077, 4.205, 21.977], [1.468, 9.445, 20.11], [3.147, 5.955, 23.783], [5.104, 7.657, 19.682], [6.964, 9.456, 22.255], [6.696, 2.413, 20.048], [4.133, 5.921, 19.643], [7.935, 9.359, 18.541], [4.18, 2.522, 19.652], [4.295, 7.699, 23.347], [1.71, 5.949, 22.259], [8.399, 9.455, 23.783], [9.156, 6.906, 13.55], [0.336, 5.957, 23.731], [6.962, 2.456, 22.262], [1.456, 2.361, 20.013], [9.366, 2.2, 19.38], [6.628, 0.524, 18.142], [4.082, 9.434, 19.913], [6.353, 4.218, 18.151], [9.783, 5.047, 12.921], [9.363, 9.353, 19.966], [1.081, 8.148, 17.933], [8.398, 2.454, 23.791], [5.586, 5.953, 23.724], [0.338, 2.452, 23.734], [2.826, 4.201, 21.974], [3.453, 0.85, 14.608], [5.798, 9.267, 15.497], [2.159, 6.71, 14.391], [4.763, 6.972, 14.294], [10.104, 7.796, 12.186], [5.198, 0.799, 16.173], [10.499, 7.011, 15.006], [10.145, 9.87, 12.626], [6.507, 8.975, 13.324], [7.996, 10.31, 11.834], [8.842, 4.24, 17.847], [10.282, 8.814, 16.206], [0.83, 0.648, 14.217], [5.866, 4.211, 15.893], [0.113, 4.265, 19.464], [4.004, 5.577, 16.512], [1.905, 2.707, 13.695], [6.445, 7.796, 18.165], [6.83, 6.146, 16.292]]}, "structure_after_r2SCAN": {"cell_angstrom": [10.5, 10.5, 29.0], "elements": "Si Si O O O O O Si O O Si O O O Si O O O Si O O Si Si O O O O Si O O O O Si O Si O Si O Si O O O O O Si O Si Si Si O O Si Si O O O O O O Si O O O O O Si O Si Si O Si O O O O Hf O Hf Hf Hf O O O O O O Hf Hf Hf O O O Hf Hf Hf O O O O O Hf O O O O Hf Hf O O Hf O Hf O O O Hf Hf O O O Hf Hf O O Hf O Hf Hf O Hf O Hf O O O O O O O O O O O O O O Ca O O Tb O Tb Tb O O Tb O Tb Tb O Ca O O", "tags": "0001110101000000110010010001101100011110110111111000000001011011000101102221221221121121121221121121222211112222121212121211112221221111111122221111111111111111111", "positions_angstrom": [[7.484, 8.54, 6.173], [7.099, 0.85, 6.162], [1.597, 6.34, 5.831], [7.587, 2.142, 10.516], [5.808, 4.276, 13.142], [0.178, 0.526, 10.994], [4.735, 9.194, 8.84], [1.994, 10.057, 14.303], [6.748, 2.186, 5.296], [2.126, 8.958, 15.471], [2.865, 2.581, 6.298], [6.34, 3.605, 7.406], [8.898, 7.745, 6.22], [1.711, 3.65, 5.862], [1.023, 4.974, 6.473], [5.766, 0.5, 7.062], [4.55, 5.757, 11.394], [1.736, 4.891, 12.02], [5.43, 6.338, 5.937], [4.28, 2.982, 5.658], [4.83, 2.422, 9.952], [6.027, 9.98, 8.312], [9.657, 0.68, 7.992], [10.63, 2.956, 11.384], [5.428, 6.012, 7.552], [2.886, 7.628, 7.788], [1.308, 4.886, 8.075], [2.9, 5.728, 11.063], [1.98, 6.52, 9.927], [9.919, 5.189, 6.281], [6.479, 0.194, 9.639], [4.557, 9.149, 12.077], [6.574, 5.019, 8.189], [10.076, 2.051, 8.786], [5.82, 3.424, 5.865], [2.124, 1.977, 10.12], [6.291, 2.981, 10.149], [1.651, 3.72, 17.347], [3.078, 8.666, 11.766], [6.456, 7.503, 5.507], [1.816, 3.978, 14.711], [10.247, 5.184, 10.172], [7.07, 8.876, 7.722], [6.912, 6.682, 12.543], [5.509, 5.802, 12.718], [6.567, 4.501, 9.736], [0.159, 4.572, 11.608], [2.665, 4.014, 16.07], [7.892, 0.443, 10.344], [3.097, 2.569, 7.898], [2.08, 8.963, 5.702], [1.762, 10.338, 6.532], [2.645, 7.499, 6.183], [8.332, 1.097, 7.182], [2.472, 10.2, 7.976], [7.482, 9.965, 5.362], [10.321, 6.966, 8.232], [2.619, 8.976, 10.227], [4.007, 6.961, 5.494], [0.726, 5.956, 9.144], [1.984, 9.407, 12.767], [2.395, 1.121, 5.778], [8.978, 10.346, 9.245], [3.177, 4.394, 9.978], [0.201, 0.15, 6.862], [9.241, 6.435, 7.11], [7.943, 5.784, 7.802], [0.494, 1.861, 10.224], [3.154, 8.936, 8.71], [2.718, 7.121, 12.114], [3.262, 2.915, 9.467], [5.884, 4.93, 5.209], [5.195, 3.881, 21.271], [5.197, 7.382, 21.264], [7.722, 0.388, 21.465], [-0.186, 7.294, 19.167], [7.72, 7.386, 21.462], [3.938, 0.381, 22.848], [4.98, 0.292, 19.211], [9.188, 3.884, 22.86], [2.468, 7.378, 21.455], [6.302, 9.165, 19.666], [6.355, 5.626, 19.573], [-0.052, 0.394, 21.267], [8.529, 8.626, 13.991], [3.684, 2.718, 16.262], [3.94, 3.879, 22.854], [7.422, 2.233, 17.725], [2.334, 9.039, 17.841], [5.228, 2.133, 23.228], [8.991, 5.776, 19.145], [-0.056, 3.882, 21.277], [9.188, 7.385, 22.849], [5.068, 7.18, 15.885], [7.537, 5.665, 17.775], [2.789, 2.127, 23.283], [1.101, 0.292, 17.523], [8.648, 7.492, 17.244], [-0.02, 9.136, 23.211], [6.569, 2.03, 15.761], [1.357, 9.132, 21.744], [-0.054, 7.38, 21.267], [2.472, 0.385, 21.458], [2.79, 9.129, 23.269], [8.963, -0.205, 17.226], [10.181, 0.264, 19.057], [4.925, 3.972, 19.268], [1.024, 5.749, 19.64], [8.039, 5.64, 23.282], [9.192, 0.386, 22.852], [5.199, 0.392, 21.269], [1.353, 2.132, 21.757], [3.722, 7.656, 17.304], [5.228, 9.133, 23.216], [3.648, 0.251, 17.504], [6.604, 5.634, 21.754], [2.352, 1.868, 17.937], [7.72, 3.885, 21.474], [1.136, 9.139, 19.593], [2.79, 5.634, 23.28], [4.773, 7.296, 19.198], [6.607, 9.136, 21.752], [6.371, 2.12, 19.536], [3.822, 5.554, 19.117], [7.622, 9.061, 18.068], [3.848, 2.186, 19.204], [3.937, 7.379, 22.844], [1.352, 5.629, 21.756], [8.041, 9.135, 23.28], [9.015, 6.675, 13.308], [-0.021, 5.636, 23.228], [6.604, 2.136, 21.759], [1.118, 2.004, 19.525], [9.038, 1.897, 18.911], [6.298, 0.25, 17.649], [3.761, 9.094, 19.406], [6.07, 3.92, 17.616], [9.663, 4.804, 12.817], [9.03, 9.065, 19.485], [0.797, 7.788, 17.464], [8.041, 2.134, 23.288], [5.228, 5.633, 23.22], [-0.02, 2.131, 23.231], [2.469, 3.881, 21.471], [3.025, 0.792, 14.341], [5.593, 9.009, 15.151], [2.036, 6.259, 14.156], [4.749, 6.669, 13.902], [9.867, 7.502, 11.846], [4.921, 0.566, 15.754], [10.475, 6.922, 14.616], [10.029, 9.547, 12.409], [6.438, 8.81, 13.078], [7.927, 10.236, 11.767], [8.569, 3.928, 17.347], [10.077, 8.732, 15.84], [0.431, 0.1, 14.281], [5.634, 3.95, 15.328], [-0.197, 3.951, 18.964], [3.687, 5.286, 15.924], [1.32, 2.27, 13.479], [6.168, 7.452, 17.701], [6.635, 5.85, 15.794]]}, "notes_on_the_results": {"known_limit": "Where our DFT code holds a lanthanide's 4f shell in the core, it uses pslibrary's PAW files with an added f projector. That projector was set by agreement with VASP, so a repeat in VASP isn't wholly independent. "}, "run_times": ["melt and quench of 2 cells with the learned potential PET-MAD, 64 runs (163 atoms): 2,043 to 5,479 s each on 4 vCPUs (AMD EPYC, Intel Xeon).", "r²SCAN relaxation in our DFT code, 127 runs (163 atoms): 131 to 1,026 s each on 16 vCPUs (AMD EPYC, Intel Xeon).", "HSE06 single point in our DFT code, 4 runs (163 atoms): 568 to 912 s each on 16 vCPUs (AMD EPYC, Intel Xeon)."]}